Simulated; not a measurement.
{"material": "amorphous Al₀.₅Si₀.₅O₀.₇N₀.₇ on Si", "family": "amorphous insulators on silicon, germanium and other cubic channels", "design": {"channel": "Si", "host": "Al", "guest": "Si", "share": 0.5, "nitrogen": 0.5}, "what": "band alignment of amorphous Al₀.₅Si₀.₅O₀.₇N₀.₇ and Si(001), as the mean of 10 stacks", "method": "A stack is periodic, with two abrupt interfaces on Si(001), and has no native oxide, interlayer, hydrogen or fixed charge. The insulator has just enough extra anions to take the electrons of the faces' cut bonds. The insulator was melted and quenched between the faces by the learned potential PET-MAD, with every mass set to 25 u, under restraints that keep the channel whole, its back bonds free of anions, the anions apart and the film unpolarised. Then r²SCAN relaxed it for up to about eight steps at one k-point, with the channel's inner planes held, and lined up the two sides by the potentials at their atoms. The insulator's edges are medians over 6 cells of the glass alone, which PET-MAD quenched and r²SCAN relaxed. They are from PBE0 with 1/ε∞ of exact exchange, in one snapshot of PET-MAD's zero-point and 300 K vibrations. The channel's edges are HSE06's at r²SCAN's lattice, with the valence edge raised as spin–orbit coupling raises r²SCAN's. The code is our DFT code, but for the channel's lattice and spin–orbit shift and the glass's ε∞, which are VASP's. The optical permittivity is from r²SCAN in VASP.", "check_against_measurements": {"summary": "This method failed its check, against internal photoemission from one group on 12 channels and photoemission from seven groups on silicon. Between channels, a change in the insulator's conduction edge over the channel's valence edge was 0.68 eV off (root mean square), where 0.5 was allowed and predicting no change gives 0.70. A change of insulator was 0.69 eV off for electrons, against 0.64, and 0.87 for holes, against 0.92. Without silica, both were about twice as far off as predicting no change. Against internal photoemission, the conduction edges of insulators other than silica lay 0.5 eV too low on silicon, on average, and 0.5 eV too high on germanium. Barriers for holes were 0.7 eV too high on average, and Al₂O₃'s and HfO₂'s on silicon 0.9 to 2.3 eV too high. Nine of the alloy channels weren't compared, SiGe among them. The channel's gap, which the barrier for electrons subtracts, is unchecked, as are the density, the permittivity and the bonds.", "properties": {}}, "caveats": ["The potential feels no long-range field, and it sets where the ions near the interface end up, and so the interface's dipole. Melting eight pairs again in r²SCAN moved their mean barriers by up to 0.7 eV, and the standard errors leave that out.", "A stack has a gap if r²SCAN gives it over 0.3 eV at its one k-point. The others are averaged in, and the mean is unsound if they are the majority.", "By our own rule, a cell is partly crystallised if its cations' strongest Bragg peak is over half a perfect crystal's. Glassy ones have 0.15 to 0.4 of it, and some lie between.", "The hybrid's gaps of these glasses can miss those of real films by about 2 eV either way. Silica's is 9.9 eV against a measured 8.9 (Afanas'ev and Stesmans, 2000)."], "against_photoemission": "This very pair wasn't compared. In the check's Si₀.₅₇Hf₀.₄₃O₁.₂₆N₀.₄₉ on Si, the insulator's conduction edge over the channel's valence edge is 0.38 eV above one group's measured value, and the barrier for holes is 0.60 eV above one group's measured value. Nitrogen moves the valence edge, and this design may miss by another amount.", "percent_of_stacks_with_a_gap": 50.0, "channel_gap_ev": 1.117, "values": {"electron_barrier_ev": 1.445, "hole_barrier_ev": 3.295, "insulator_gap_ev": 5.857, "density_g_cm3": 2.599, "optical_permittivity": 3.024}, "standard_errors_of_sampling": {"electron_barrier_ev": 0.157, "hole_barrier_ev": 0.185, "insulator_gap_ev": 0.087, "density_g_cm3": 0.049, "optical_permittivity": 0.045}, "standard_deviation_between_stacks_ev": 0.474, "with_the_glass_edges_from": {"r2scan": {"electron_barrier_ev": 0.768, "hole_barrier_ev": 1.848}, "hse06": {"electron_barrier_ev": 0.997, "hole_barrier_ev": 2.534}, "dielectric_dependent_pbe0_at_rest": {"electron_barrier_ev": 1.601, "hole_barrier_ev": 3.397}}, "partly_crystallised_but_counted_with_the_rest": {"stacks": "0 of 10", "cells_of_the_glass": "0 of 6"}, "definitions": "The barrier for holes is the channel's valence edge less the insulator's, and that for electrons is the insulator's conduction edge less the channel's. By our own rule, the glass's valence edge passes over one filled level for every 20 anions, which in oxides usually puts it 0.2 to 0.7 eV under the highest, and with nitrogen can put it further. Its conduction edge passes over up to as many empty levels that are spread over fewer than ten atoms.", "run_times": ["r²SCAN and HSE06 on the channel's crystal in our DFT code (8 atoms): 26 s on 16 vCPUs (Intel Xeon).", "melt, quench and vibrations of the glass with PET-MAD, 6 runs (125 atoms): 3,149 to 3,242 s each on 4 vCPUs (AMD EPYC).", "r²SCAN relaxation of the glass in our DFT code, 6 runs (125 atoms): 119 to 479 s each on 16 vCPUs (AMD EPYC).", "levels of the glass in our DFT code, once with HSE06 and twice with dielectric-dependent PBE0, 6 runs (125 atoms): 176 to 347 s each on 16 vCPUs (AMD EPYC, Intel Xeon).", "melt and quench of the insulator on the channel with PET-MAD, 10 runs (245 atoms): 767 to 2,510 s each on 16 vCPUs (AMD EPYC, Intel Xeon).", "r²SCAN relaxation of the stack in our DFT code, 10 runs (245 atoms): 85 to 285 s each on 16 vCPUs (AMD EPYC, Intel Xeon)."]}